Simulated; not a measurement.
{"formula": "Pr2CuO4", "space_group": "I4/mmm", "property": "electric field gradients and quadrupole couplings", "method": {"name": "r²SCAN+U (U = 3 eV on Cu)", "program": "our DFT code", "known_error": "In our tests on 74 crystals, none a known magnet or with a U, 83 quadrupole couplings lay typically 10% from the measured ones, but small ones can be far off, and in four salts with nearly degenerate d orbitals Fe's Mössbauer splittings were mostly 1.6 to 3 times too large."}, "notes": ["The gradients are for atoms at rest. Vzz is the tensor's principal value of largest size. A coupling is the size of eQVzz/h, for the isotope's tabulated quadrupole moment Q (Stone, IAEA, INDC(NDS)-0833, 2021). A site's number counts its element's sites in the structure's order.", "The gradients are those of the magnetic state, whose order, uneven filling of the orbitals or slight distortion can give a site a gradient or an asymmetry that the structure's symmetry forbids. Where it makes a site's atoms differ, the largest is given. An NQR line leaves out the hyperfine field of that order, which would split it.", "Any hyperfine field from the 4f moments of Pr is left out.", "The remaining notes are on the crystal's structure and ground state.", "Pr is calculated as trivalent, with its 4f electrons held in the core, so their moment and levels are left out. Its PAW file is pslibrary's, regenerated with an added f projector that was set by agreement with VASP.", "Pr's filled 4f level can really lie above the anions' bands, and narrow the gap greatly.", "In our tests on ten oxides and oxychlorides of divalent Cu, the gap in r²SCAN with a U missed measured ones by 0.4 eV on average, and was from 1.0 too narrow to 0.4 too wide.", "r²SCAN+U can choose the wrong magnetic order, or give one to a crystal that really has none."], "caution": "The crystal's structure or ground state is in some doubt; see the notes after the results.", "values": {"sites": {"Pr": {"Vzz_1e21_V_per_m2": null}, "Cu": {"Vzz_1e21_V_per_m2": -6.19, "asymmetry": 0.0, "Vzz_axis": "along c", "isotope": "63Cu", "quadrupole_coupling_size_MHz": 32.9, "highest_NQR_line_MHz": 16.5}, "O1": {"Vzz_1e21_V_per_m2": 12.0, "asymmetry": 0.26, "isotope": "17O", "quadrupole_coupling_size_MHz": 7.4, "highest_NQR_line_MHz": 2.19}, "O2": {"Vzz_1e21_V_per_m2": 1.12, "asymmetry": 0.0, "isotope": "17O", "quadrupole_coupling_size_MHz": 0.695, "highest_NQR_line_MHz": 0.208}}}, "structure": {"cell": {"a": 3.984, "c": 12.405}, "sites": [["Pr", "4e", 0, 0, 0.3514], ["Cu", "2a", 0, 0, 0], ["O", "4c", 0, 0.5, 0], ["O", "4d", 0, 0.5, 0.25]], "relaxed_in": "r²SCAN+U (U = 3 eV on Cu)", "starting_structure": "a measured one from the Crystallography Open Database"}, "ground_state": {"method": "r²SCAN+U", "program": "our DFT code", "energy_above_hull_meV_per_atom": 0, "magnetic_order_without_4f_moments": "antiferromagnetic"}, "notes_on_the_results": {"notes": ["In 10²¹ V/m², Vzz comes out as −0.11 (asymmetry 0.00) at Pr. That isn't given as a value, since the 4f electrons are frozen as a round shell, which leaves out their own gradient.", "By Löwdin's projections, Cu's d orbitals hold 9.35 electrons, and dxy + dx²−y² − (dxz + dyz)/2 − dz² is −0.52, with z along the axis of Vzz. These counts move charge from anions to cations, so they compare only between sites with like neighbours, and to about 0.03 electron. A positive imbalance makes Vzz more positive, but uneven p orbitals, which aren't counted, often outweigh it.", "The remaining notes are on the crystal's structure and ground state.", "Learned potentials relaxed some other structures of this formula and put them higher, and DFT didn't calculate them, so one may still be lower.", "The electrons with a U may settle in several states, and this is the lowest that a search found in this cell."]}, "run_times": {"this_property": ["Our DFT code, r²SCAN+U single point with electric field gradients (14 atoms, 200 k-points, spin-polarised): 17 s on 16 vCPUs (AMD EPYC).", "Our DFT code, r²SCAN+U single point (14 atoms, 200 k-points, spin-polarised): 27 s on 16 vCPUs (AMD EPYC).", "Together these used 12 vCPU-minutes."]}}